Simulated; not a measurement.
{"formula": "InAsF6", "space_group": "R-3", "property": "point defect", "of": {"defect": "interstitial In"}, "method": {"name": "r²SCAN supercell at one k-point, searched from several starting structures in PBEsol, corrected for its size, and set against HSE06's band edges", "program": "VASP 6.6.1, with our DFT code for the band edges and the permittivity, and pydefect 0.10.1 for the correction"}, "notes": ["Charges from +3 to +1 were calculated, in a supercell of 64 atoms whose images lie 10.0 Å apart. There, at one mean-value k-point, away from Γ, VASP relaxed nine defect structures with PBEsol, and then, with r²SCAN, the best at each charge that the defect held. A relaxation stops, often at its first step in the second functional, once it is predicted to gain under 4 meV more in the first or 8 meV in the second, and that gain is counted. One that runs out of steps may have up to 50 meV left. The size correction (after Kumagai and Oba) uses a static permittivity of 14 to 29 by axis.", "Each charge's spin was chosen at a k-point that splits degenerate levels, and in PBEsol unless another came close there, so a higher one may be the true one. Only its likeliest places were calculated, so a lower one may have been missed. Only the nearest neighbours are listed, so longer bonds may be left out.", "The remaining notes are on the crystal's structure and ground state.", "The gap of a halide in r²SCAN is typically 25 to 35% too narrow, by our tests."], "caution": "Some of these results are doubtful; see the notes after them.", "structure": {"cell": {"a": 7.447, "c": 7.561}, "sites": [["In", "3a", 0, 0, 0], ["As", "3b", 0, 0, 0.5], ["F", "18f", 0.0593, 0.2128, 0.6344]], "relaxed_in": "r²SCAN", "starting_structure": "a calculated one from the Materials Project"}, "values": {"stable_charges": null, "transition_levels": null, "formation_energy_with_fermi_level_at_valence_band_top_eV": null, "formation_energy_with_fermi_level_in_mid_gap_eV": null}, "ground_state": {"method": "r²SCAN", "program": "our DFT code", "energy_above_hull_meV_per_atom": 279, "magnetic_order": "none"}, "notes_on_the_results": {"notes": ["The band edges are HSE06's, by our DFT code, 4.8 eV apart. Aligned by the mean electrostatic potential, HSE06's valence-band top lies 0.35 eV below r²SCAN's, and its conduction-band bottom 0.50 eV above r²SCAN's, whose gap is 3.94 eV with the supercell's settings. Unless it is said below, a deep level stays put while those edges move, so its depth changes by that edge's shift.", "The defect's levels aren't settled, since at a charge of +1 the whole cell rearranged. Started from the same rearrangement, the perfect supercell gains nothing that matters in PBEsol, so the rearrangement is the defect's own, and reaches too far for this cell.", "The study goes on without counting those runs of the defect, so none of the numbers below is settled. As the Fermi level rises through the gap, the defect's charge goes from +3 to +1, then 0. (+3/+1) lies 1.99 eV above the valence-band top and 2.79 eV below the conduction-band bottom. It takes more than one electron at once (negative U), and there the charge +2 lies 0.26 eV higher. (+1/0) isn't settled: at a charge of 0, its electron might trap itself in so polar a crystal, and no distortion that would trap it was calculated. It isn't known whether the defect can turn negative.", "At a charge of +3, it has 5 F at 2.15 to 2.34 Å, and one In atom has moved 1.4 Å away from it. At a charge of +1, it has 6 F at 2.50 to 2.83 Å and 1 In at 3.02 Å, and 4 F atoms have moved 0.7 to 0.9 Å away from it.", "Formation energy, not settled: 2.96 eV with the Fermi level in mid-gap (−3.40 eV at the valence-band top and 5.33 eV or less at the conduction-band bottom), under the conditions of growth that favour the defect most, with a chemical potential, counted from the element at 0 K, of −2.13 eV for In, in equilibrium with elemental As, solid AsF₃ from the Materials Project and solid InF₃ from the Materials Project. Under the conditions that favour it least, it costs 2.62 eV more. Where the energy is below zero, the defect would form until it had moved the Fermi level. These energies put the crystal 279 meV per atom above its competing phases of other formulas, so it is taken as level with them, which narrows the chemical potentials' range or fixes them.", "At a charge of +3 the defect can capture an electron from the conduction-band bottom, which frees 2.53 eV. Its luminescence isn't settled, since its levels aren't, so these numbers are only for information. The atoms then move, by 16.9 amu^½ Å in mass-weighted distance, and give 1.14 eV to phonons, so the emission peaks at 1.39 eV. Of that relaxation, 0.42 eV is the correction for the cell's size, mostly for the ions' polarisation beyond it. The motion and its forces are only those within the cell. By the forces that set off that motion, the phonons' mean energy is 34 meV, and so the Huang–Rhys factor is 34. That makes the band 0.46 eV wide at half its height in the cold, and 0.61 eV at 300 K. The two states' parabolas cross 0.42 eV up, which is the classical barrier to capture without light. Any error in HSE06's gap passes into these energies. This capture is at the level (+3/+2), 2.25 eV above the valence-band top and 2.53 eV below the conduction-band bottom. That isn't among the levels above, since the state at a charge of +2 misses being stable by 0.26 eV where it comes nearest. In that state, with one unpaired electron and 62% of the atoms' spin on two In, it has 6 F at 2.34 to 2.65 Å, and one In atom has moved 0.9 Å away from it.", "At a charge of +3 and +1 at least one starting structure didn't settle, or rearranged the whole cell, and is left out.", "These further numbers aren't settled. Another state at a charge of +1 isn't counted, since the whole cell rearranged. If it is counted, then by r²SCAN's own states, at +3, +2 and +1, (+3/+1) lies 1.41 eV above the valence-band top. The formation energy in mid-gap is then 1.81 eV, under the conditions of growth that favour the defect most. With a calculated band mass of 0.81 free-electron masses, a hydrogen-like model would bind the electron at a charge of 0 by roughly 0.021 eV."], "on_the_method": {"known_error": "This sort of defect wasn't checked systematically, but donors' levels deeper than 0.1 eV were 0.4 eV from measured ones on average, and anion vacancies' 0.6 eV; formation energies were 0.5 eV off for Schottky and Frenkel pairs, nearly all in halides, and a like calculation of neutral oxygen vacancies was 0.8 eV off."}}, "run_times": {"this_property": ["Our DFT code, r²SCAN single point, 2 runs (8 atoms): 5 s (81 k-points) and 8 s (320 k-points) on 4 vCPUs (AMD EPYC).", "Our DFT code, HSE06 single point with band energies (8 atoms, 54 k-points, bands at 2 k-points): 19 s on 16 vCPUs (AMD EPYC).", "Our DFT code, r²SCAN single point with band energies (8 atoms, 160 k-points, bands at 4 k-points): 5 s on 4 vCPUs (AMD EPYC).", "Our DFT code, r²SCAN DFPT Γ-point phonons, permittivity and Born charges with their ground state (8 atoms, 81 k-points, further k-points of its own for the field's response): 23 s on 16 vCPUs (AMD EPYC).", "pydefect, finite-size charge corrections, 15 runs: 2 to 3 s each on 4 vCPUs (AMD EPYC), summing to 35 s.", "Its runs, timed or not, include those on the perfect crystal, and any on an element, but not those behind its hull of competing phases."]}}